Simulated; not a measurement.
{"formula": "CsScGeTe3", "space_group": "P2_1/m", "property": "Bader charges", "method": {"name": "r²SCAN+rVV10, with Bader's analysis of the density", "program": "our DFT code", "known_error": "In our tests on over 100 crystals, our DFT code's and VASP's mean charges of an element differed by 0.01 e in the median, and by about 0.3 e at most, in perchlorates, where our DFT code's match a calculation with all the electrons."}, "notes": ["Sites are numbered by element in the order of the structure's list, and are given only where an element's atoms differ by 0.05 e or more.", "A Bader charge is not an oxidation state: in a salt it's usually smaller, and in an alloy it also counts how the atoms share the space.", "Our own script averages the atoms' charges, and gives any maximum of the density on a bond between two like atoms of a non-metal or metalloid to those atoms.", "The values leave out spin–orbit coupling.", "The remaining notes are on the crystal's structure and ground state.", "Without spin–orbit coupling, a narrow gap in r²SCAN+rVV10 of a compound of Sb, Te, Hg or Tl can be too wide as well as too narrow.", "With spin–orbit coupling a gap in r²SCAN+rVV10 is usually too narrow, so it needn't be nearer the real one than the gap without."], "structure": {"cell": {"a": 9.548, "b": 4.17, "c": 11.756, "beta": 113.44}, "sites": [["Cs", "2e", 0.0503, 0.25, 0.2746], ["Sc", "2e", 0.5286, 0.25, 0.1549], ["Ge", "2e", 0.4343, 0.25, 0.5516], ["Te", "2e", 0.2984, 0.25, 0.9041], ["Te", "2e", 0.6469, 0.25, 0.7815], ["Te", "2e", 0.7473, 0.25, 0.4198]], "relaxed_in": "r²SCAN+rVV10", "starting_structure": "a calculated one from the Alexandria database"}, "values": {"mean_charges_e": {"Cs": 0.77, "Sc": 1.7, "Ge": 0.33, "Te": -0.93}, "charges_of_unlike_sites_e": {"Te1": -1.19, "Te2": -0.88, "Te3": -0.73}, "mean_basin_volumes_Å3": {"Cs": 38.5, "Sc": 11.8, "Ge": 21.5, "Te": 45.2}}, "ground_state": {"method": "r²SCAN+rVV10", "program": "our DFT code", "energy_above_hull_meV_per_atom": 0, "magnetic_order": "none"}, "notes_on_the_results": {"notes": ["The basins leave out 3% of the cell, where the density is under 0.001 electrons per bohr³."]}, "run_times": {"this_property": ["Our DFT code, r²SCAN+rVV10 single point with Bader charges (12 atoms, 120 k-points): 24 s on 16 vCPUs (Intel Xeon)."]}}